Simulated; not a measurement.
{"formula": "Ca3FeCl8", "space_group": "C222", "property": "magnetic ground state among collinear orders", "method": {"name": "r²SCAN+U+rVV10 (U = 2.5 eV on Fe)", "program": "dft", "known_error": "On oxides and halides with a U in our tests, it told rightly whether a magnet has a net moment or is an antiferromagnet in 158 of 184, missed measured ordered moments by 0.3 μB on average, and gave an order to 10 of 11 that really have none. Its competing phases and elements may have used any of our builds. Put on one zero, their energies agreed within 0.13 meV per atom in nine of ten, but about one magnetic run in fifty ended in another state."}, "notes": ["The moments are spins alone, and a site's is that within a sphere whose radius is about 0.4 of its atom's shortest bond.", "A label such as Cl2 counts that element's sites, in the structure's order.", "In our tests on five chlorides and bromides, the gap in r²SCAN with a U was up to 1.5 eV too narrow."], "caution": "Some of these results are doubtful; see the notes after them.", "structure": {"cell": {"a": 7.595, "b": 11.363, "c": 7.688}, "sites": [["Ca", "2a", 0, 0, 0], ["Ca", "4k", 0.25, 0.25, 0.7468], ["Fe", "2d", 0, 0, 0.5], ["Cl", "4g", 0, 0.2391, 0], ["Cl", "4h", 0, 0.2164, 0.5], ["Cl", "8l", 0.2367, 0.0106, 0.7339]], "relaxed_in": "r²SCAN+U+rVV10 (U = 2.5 eV on Fe)", "starting_structure": "a calculated one from the Alexandria database"}, "values": {"magnetic_order": "ferromagnetic", "kind_of_order_is_decided_in_this_method": false, "net_moment_μB_per_formula_unit": 4.0, "magnetisation_T": 0.14, "site_moments_μB": {"Fe": 3.62, "Cl2": 0.04}, "list_of_orders": [{"order": "spins opposed in half of the Fe–Fe pairs at 6.83 Å and all at 7.69 Å", "energy_meV_per_magnetic_atom": -0.2}, {"order": "spins opposed in none of the Fe–Fe pairs at 6.83 Å and all at 7.69 Å", "energy_meV_per_magnetic_atom": -0.1}, {"order": "spins opposed in all of the Fe–Fe pairs at 6.83 Å and all at 7.69 Å", "energy_meV_per_magnetic_atom": -0.1}, {"order": "spins opposed in half of the Fe–Fe pairs at 6.83 Å and none at 7.69 Å", "energy_meV_per_magnetic_atom": -0.1}, {"order": "parallel spins", "energy_meV_per_magnetic_atom": 0}]}, "ground_state": {"method": "r²SCAN+U+rVV10", "program": "dft", "energy_above_hull_meV_per_atom": 46}, "notes_on_the_results": {"notes": ["By their coarse meshes of k-points, the list's energies can be several meV off.", "The lowest orders that were compared lie within 1 meV per magnetic atom of each other, so in this method the crystal would order only below about 10 K, if at all, unless other pairs of spins couple more strongly.", "The magnetic order is undecided, since the lowest states are too close to rank with confidence. One of them has opposed spins and no net moment, and the values are for another.", "No state is clearly lower than this one, of those found from seven collinear starts. The list's distances and energies, per Fe, are from rougher runs with fewer k-points, on the structure relaxed from parallel spins. With the full k-points, and relaxed only where that promised a gain, the best other state lies 0.2 meV per Fe lower. That is so slight that parallel spins are shown by convention. The gap depends on the order: in r²SCAN+U+rVV10 and on the same k-points, another state, with opposed spins and no net moment, has a gap that is 0.08 eV wider. The list leaves out further states, from 0.0 up.", "The electrons with a U may settle in several states, and this is the lowest that a search found in this cell."]}}